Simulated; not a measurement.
{"series": "Exchange of hydroxide, oxide or water for C₃H₄O₄, to give Ta(V) with n × malonate, at a net charge of −1", "what_changes": "the number of ligands, n", "about": "These values are gathered from the members' own records, and the series may have further members that aren't given here. A pair of members is compared in the methods that have both. The methods disagree on it if two put it in opposite orders, each by more than any stated margin, and it's otherwise too close to tell if one is within that margin. Signs are counted likewise. A percentage is null where the mean size is within the margin. Agreement between methods doesn't show that they're right.", "quantities": [{"quantity": "log₁₀ K of exchange, with 12 outer waters", "methods_and_checks": ["Single points in def2-TZVPD and SMD water, with any CCSD(T) in a local approximation (DLPNO) and near its basis limit, on B3LYP-D4's structures and vibrations of the lowest forms that a learned potential proposed, at 25 °C. Any CCSD(T) has ωB97M-V's outer waters. All methods share their arrangements, which scatter by about 6 kJ/mol a solute, so small differences between members may be chance. We found too few measured constants of this sort to check it. As a rough guide, this is the check of our binding constants. Against 553 binding constants that were measured, or follow from measured constants, ωB97M-V's values with 12 outer waters were 2.5 powers of ten off on average (50% of their mean size), with a mean error of +1.8.", {"for": ["n = 1"], "about": "The local approximation can err more for a metal's oxo ions than for other species. On seven such reactions it was within 0.04 eV of canonical CCSD(T) for four, and off by 1.0, 2.2 and 2.3 powers of ten for the rest, the last being for HMnO₄'s pKa with no outer waters, which it puts at −2.0 against the canonical −4.3 (about 50% off)."}], "members": [{"member": "n = 1", "note": "[TaO(OH)₄(H₂O)]⁻ + C₃H₄O₄ ⇌ [TaO(C₃H₂O₄)(OH)₂(H₂O)]⁻ + 2 H₂O.", "ωB97M-V": 10.0, "PBE0-D3(BJ)": 11.0, "r²SCAN-D4": 9.4, "CCSD(T)": 10.8}, {"member": "n = 2", "note": "[TaO(C₃H₂O₄)(OH)₂(H₂O)]⁻ + C₃H₄O₄ ⇌ [Ta(C₃H₂O₄)(C₃H₃O₄)(OH)₃]⁻ + H₂O.", "ωB97M-V": 2.7, "PBE0-D3(BJ)": 2.7, "r²SCAN-D4": 2.1}], "agreement": {"margin": 0.5, "all methods": {"on_each_member's_sign": {"agree": 2, "disagree": 0}, "on_each_pair's_order": {"agree": 1, "disagree": 0}}, "PBE0-D3(BJ) against ωB97M-V": {"on_each_member's_sign": {"agree": 2, "disagree": 0}, "on_each_pair's_order": {"agree": 1, "disagree": 0}, "mean_difference": 0.5, "mean_absolute_difference_as_percent_of_the_mean_size": 7.9, "mean_absolute_difference_in_changes_between_members_as_percent_of_their_mean_size": 13.7}, "r²SCAN-D4 against ωB97M-V": {"on_each_member's_sign": {"agree": 2, "disagree": 0}, "on_each_pair's_order": {"agree": 1, "disagree": 0}, "mean_difference": -0.6, "mean_absolute_difference_as_percent_of_the_mean_size": 9.4, "mean_absolute_difference_in_changes_between_members_as_percent_of_their_mean_size": 0.0}}}, {"quantity": "log₁₀ K of exchange, with no outer waters", "methods_and_checks": ["Single points in def2-TZVPD and SMD water, with any CCSD(T) in a local approximation (DLPNO) and near its basis limit, on B3LYP-D4's structures and vibrations of the lowest forms that a learned potential proposed, at 25 °C. Each species' form was chosen by ωB97M-V, allowing for outer waters, and so needn't be its lowest without them, or in another method. We found too few measured constants of this sort to check it. As a rough guide, this is the check of our binding constants. Against 553 binding constants that were measured, or follow from measured constants, ωB97M-V's values with no outer waters were 9.3 powers of ten off on average (185% of their mean size), with a mean error of +9.3.", {"for": ["n = 1"], "about": "The local approximation can err more for a metal's oxo ions than for other species. On seven such reactions it was within 0.04 eV of canonical CCSD(T) for four, and off by 1.0, 2.2 and 2.3 powers of ten for the rest, the last being for HMnO₄'s pKa with no outer waters, which it puts at −2.0 against the canonical −4.3 (about 50% off)."}], "members": [{"member": "n = 1", "note": "[TaO(OH)₄(H₂O)]⁻ + C₃H₄O₄ ⇌ [TaO(C₃H₂O₄)(OH)₂(H₂O)]⁻ + 2 H₂O.", "ωB97M-V": 12.4, "PBE0-D3(BJ)": 13.1, "r²SCAN-D4": 12.4, "LC-ωPBE-D3(BJ)": 13.2, "CCSD(T)": 13.1}, {"member": "n = 2", "note": "[TaO(C₃H₂O₄)(OH)₂(H₂O)]⁻ + C₃H₄O₄ ⇌ [Ta(C₃H₂O₄)(C₃H₃O₄)(OH)₃]⁻ + H₂O.", "ωB97M-V": 3.7, "PBE0-D3(BJ)": 5.0, "r²SCAN-D4": 5.3, "LC-ωPBE-D3(BJ)": 4.7}], "agreement": {"margin": 0.5, "all methods": {"on_each_member's_sign": {"agree": 2, "disagree": 0}, "on_each_pair's_order": {"agree": 1, "disagree": 0}}, "PBE0-D3(BJ) against ωB97M-V": {"on_each_member's_sign": {"agree": 2, "disagree": 0}, "on_each_pair's_order": {"agree": 1, "disagree": 0}, "mean_difference": 1.0, "mean_absolute_difference_as_percent_of_the_mean_size": 12.4, "mean_absolute_difference_in_changes_between_members_as_percent_of_their_mean_size": 6.9}, "r²SCAN-D4 against ωB97M-V": {"on_each_member's_sign": {"agree": 2, "disagree": 0}, "on_each_pair's_order": {"agree": 1, "disagree": 0}, "mean_difference": 0.8, "mean_absolute_difference_as_percent_of_the_mean_size": 9.9, "mean_absolute_difference_in_changes_between_members_as_percent_of_their_mean_size": 18.4}, "LC-ωPBE-D3(BJ) against ωB97M-V": {"on_each_member's_sign": {"agree": 2, "disagree": 0}, "on_each_pair's_order": {"agree": 1, "disagree": 0}, "mean_difference": 0.9, "mean_absolute_difference_as_percent_of_the_mean_size": 11.2, "mean_absolute_difference_in_changes_between_members_as_percent_of_their_mean_size": 2.3}}}, {"quantity": "the product's shortest bond from the centre to that ligand, in Å", "methods_and_checks": ["B3LYP-D4 in C-PCM water, with no outer waters. Each species' form was chosen by ωB97M-V, allowing for outer waters, and so needn't be its lowest without them, or in another method."], "members": [{"member": "n = 1", "note": "In [TaO(C₃H₂O₄)(OH)₂(H₂O)]⁻.", "B3LYP-D4": 2.101}, {"member": "n = 2", "note": "In [Ta(C₃H₂O₄)(C₃H₃O₄)(OH)₃]⁻.", "B3LYP-D4": 2.048}]}]}